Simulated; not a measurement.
{"material": "amorphous SiO₂/largely crystalline HfO₂ with an oxide layer of 75% Tc and 25% Nb", "family": "dipole layers between amorphous silica and largely crystalline hafnia", "design": {"dopant": "Nb", "codopant": "Tc", "share": 75}, "added_cations_1e14_per_cm2": {"Nb": 1.81, "Tc": 5.44}, "method": "Learned potentials made this structure. NEP89 quenched the two films, and PET-MAD relaxed them, and then, with every mass set to 25 u, melted the middle of the stack at 5000 K, held it at 3200 K for 4.5 ps, cooled it to 1400 K in 9 ps and then to 100 K, and relaxed it. r²SCAN at 500 eV (PAW, Γ point, dipole correction) then relaxed it for up to 12 steps, towards 0.12 eV/Å. Atoms tagged 0 stayed where the potentials put them, and those tagged 2 moved as one body. The undoped stacks' and crystalline oxides' values were calculated beforehand in the DFT code, with the same PAW files. A threshold shift is the vacuum step of a blank, which is the same stack with a layer of HfO₂, less this stack's. In trials with Tc alone, no chain of bonds joined the silica to the hafnia in 8 of 11 cells. The shift of such a cell is that of two separate faces with the oxide between them, and not of a bonded gate stack.", "check_against_measurements": "This method missed its check: for six elements, differences between mean shifts were 0.32 V off, where 0.25 was allowed and predicting no change gives 0.44. That supports a large change's direction, and not its size. The other quantities are unchecked. No measured shift was compared for Nb. No measured shift was compared for Tc.", "limits": "There is no silicon channel, gate metal or fixed charge, and the layer was put at the interface by hand. The potentials have no explicit long-range electrostatics. PET-MAD's energies favour large dipoles more than r²SCAN's do, so it probably exaggerates differences between layers. The slab's free faces can set its gap. The melt's height is fixed by an assumed volume for each oxide, which the added thickness mostly repeats.", "note": "This is one small glass. Its step scatters from glass to glass by 0.6 to 1.2 V, depending on the layer, so only the mean of many is a prediction. A state's shares are as the DFT code divides it among the atoms, and another division would give other shares.", "zero_of_the_shifts": "The blank only adds HfO₂ to HfO₂, which should shift nothing, yet its vacuum step lies 0.26 ± 0.05 V from that of the stack with no layer, for an unknown cause. So the zero of these shifts is unsure by about that much, and those from the blank were mostly more negative than the measured ones.", "left_out_of_the_mean_because": "the gap was under 0.2 eV", "r2SCAN": {"vacuum_step_hafnia_less_silica_eV": 0.247, "slab_gap_eV": 0.01, "highest_filled_state_shares": {"Si": 0.0, "O": 0.82, "Hf": 0.03, "Nb": 0.0, "Tc": 0.14}, "lowest_empty_state_shares": {"Si": 0.01, "O": 0.55, "Hf": 0.02, "Nb": 0.0, "Tc": 0.42}, "threshold_shift_V": -2.268, "largest_force_left_eV_per_angstrom": 0.815, "dopants": {"Nb": {"effective_coordination_number": 4.14, "oxygen_bond_angstrom": 1.884, "share_of_its_oxygens_on_Si": 0.0, "share_of_its_oxygens_on_Hf": 0.89}, "Tc": {"effective_coordination_number": 4.02, "oxygen_bond_angstrom": 1.739, "share_of_its_oxygens_on_Si": 0.16, "share_of_its_oxygens_on_Hf": 0.32}}, "Si_O_Si_bridges": 46, "oxygens_on_one_Si": 4, "O_O_bonds": 0}, "structure_from_the_learned_potentials": {"cell_angstrom": [10.5, 10.5, 32.0], "elements": "Si O O Si O O Si O O O O O O O O O O O Si Si O Si O O O O Si Si O O Si O O Si Si O Si O Si Si O O O O Si Si O O O O O O O Si Si O O O Si Si Si O O Si O O O Si O O O Si O Hf Hf O Hf O O O Hf O O Hf O O O O O O Hf Hf Hf O O O O Hf O Hf Hf O O Hf Hf O O Hf O Hf Hf O Hf O Hf O Hf O O O O O Hf O O Hf O O O Hf O O O O O O O O O O O Hf O Hf O O Nb Tc O Tc O O O O O O O O O Nb O O O O O O Tc O Tc Tc O O O Tc O O O O", "tags": "1101100101110010011011110110010001000101000001111001001000110110100010101112221221122122211212112222111212211222211211112211221211212112212211121111111111111111111111111111111111", "positions_angstrom": [[2.87, 9.561, 11.119], [3.542, 6.827, 9.78], [6.627, 9.704, 5.522], [9.807, 1.618, 11.863], [4.406, 1.166, 15.148], [6.718, 4.893, 7.716], [4.509, 2.993, 8.429], [5.902, 2.877, 9.231], [7.6, 8.615, 7.814], [0.67, 1.717, 12.736], [5.139, 6.098, 11.648], [7.193, 9.678, 10.503], [5.556, 5.339, 5.379], [1.045, 4.351, 6.04], [4.014, 9.807, 9.995], [8.348, 3.036, 8.379], [1.243, 9.675, 5.653], [7.621, 6.071, 12.415], [0.861, 5.993, 11.242], [0.204, 8.68, 6.43], [3.399, 8.255, 11.931], [7.96, 9.843, 11.94], [4.618, 8.053, 18.4], [0.848, 7.01, 9.99], [4.457, 6.346, 7.498], [9.377, 0.081, 11.751], [3.663, 6.744, 11.383], [7.862, 9.688, 6.599], [9.864, 2.401, 6.342], [0.496, 4.553, 10.633], [4.021, 10.445, 8.539], [7.293, 3.114, 5.931], [2.915, 6.08, 5.406], [0.815, 3.115, 9.978], [3.371, 5.82, 8.561], [4.822, 3.277, 6.85], [7.117, 3.914, 8.96], [1.379, 9.444, 10.436], [1.555, 5.878, 6.295], [6.69, 6.034, 11.096], [3.652, 4.265, 8.979], [3.831, 10.454, 5.418], [1.917, 5.953, 7.876], [3.85, 1.557, 8.628], [6.113, 4.17, 6.377], [2.192, 1.803, 12.175], [6.924, 7.197, 9.986], [10.256, 6.533, 12.292], [9.406, 5.432, 17.166], [1.891, 1.73, 6.271], [5.171, 9.845, 7.557], [2.136, 2.484, 10.704], [8.015, 0.734, 7.088], [0.844, 2.901, 6.776], [8.848, 6.96, 12.955], [9.223, 9.119, 5.921], [2.683, 10.059, 7.703], [0.941, 3.118, 8.389], [0.352, 8.487, 9.587], [7.717, 8.506, 9.459], [2.395, 0.167, 6.216], [2.367, 5.889, 11.895], [8.35, 8.476, 12.712], [8.362, 2.306, 6.908], [2.852, 0.335, 12.112], [4.749, 7.971, 5.5], [0.517, 7.113, 6.038], [4.431, 6.442, 5.884], [9.271, 8.441, 9.945], [0.293, 8.938, 8.037], [10.07, 2.167, 10.379], [5.069, 9.499, 5.958], [7.431, 10.423, 22.331], [0.274, 1.966, 22.051], [2.134, 7.604, 21.002], [3.625, 9.037, 24.802], [4.743, 7.288, 25.09], [6.108, 0.286, 26.563], [2.604, 6.89, 22.772], [3.624, 5.542, 24.802], [4.74, 0.287, 25.088], [4.754, 0.354, 22.904], [10.03, 0.319, 22.905], [7.406, 9.031, 26.191], [3.625, 2.039, 24.8], [5.147, 7.232, 23.016], [8.876, 5.534, 24.802], [6.152, 2.031, 24.604], [8.55, 0.281, 26.613], [3.618, 1.083, 20.253], [9.406, 5.561, 21.978], [2.158, 9.036, 26.195], [5.924, 5.459, 22.484], [3.301, 3.789, 26.614], [3.866, 8.678, 21.212], [10.469, 3.937, 22.845], [8.55, 3.78, 26.612], [4.74, 3.79, 25.088], [8.555, 7.283, 26.619], [7.403, 2.031, 26.189], [7.404, 0.836, 20.489], [2.846, 6.17, 19.65], [9.182, 5.422, 20.057], [2.155, 2.038, 26.19], [8.884, 0.908, 17.113], [0.859, 3.788, 26.564], [8.877, 9.031, 24.802], [4.043, 9.836, 19.591], [1.219, 4.633, 14.53], [9.994, 7.283, 25.094], [9.99, 3.783, 25.089], [0.906, 9.026, 24.611], [7.406, 5.532, 26.191], [5.356, 2.602, 17.259], [9.025, 9.056, 22.222], [3.307, 7.29, 26.621], [2.036, 5.072, 22.833], [9.786, 7.25, 22.994], [1.898, 2.359, 15.881], [2.075, 9.063, 19.293], [6.154, 9.029, 24.607], [6.113, 7.283, 26.564], [9.282, 3.638, 19.24], [10.15, 10.061, 17.77], [6.109, 3.786, 26.562], [2.155, 5.538, 26.194], [7.426, 7.866, 21.906], [0.902, 2.031, 24.606], [7.471, 0.913, 18.438], [4.027, 1.998, 21.98], [6.153, 5.533, 24.606], [6.629, 2.855, 14.413], [0.903, 5.532, 24.608], [4.753, 3.862, 22.973], [2.151, 1.855, 22.408], [3.301, 0.289, 26.613], [8.875, 2.03, 24.798], [0.741, 0.925, 20.271], [0.864, 7.282, 26.57], [0.86, 0.288, 26.564], [7.021, 5.289, 15.889], [5.787, 9.069, 22.297], [8.894, 2.333, 20.719], [9.991, 0.282, 25.089], [5.544, 5.27, 20.468], [7.31, 3.901, 18.652], [5.623, 3.908, 19.28], [8.334, 6.28, 16.173], [3.003, 2.757, 13.201], [4.286, 6.829, 17.22], [6.992, 0.603, 15.83], [7.246, 4.706, 10.344], [0.333, 8.548, 21.062], [7.049, 0.261, 12.959], [9.17, 1.304, 14.982], [1.008, 5.764, 21.236], [1.268, 4.74, 18.141], [9.082, 6.731, 14.548], [5.914, 9.929, 20.33], [0.308, 9.868, 19.553], [7.823, 7.666, 16.979], [4.655, 10.448, 17.557], [3.778, 4.312, 15.472], [8.947, 9.927, 20.298], [2.631, 6.763, 16.919], [8.618, 2.439, 12.595], [5.384, 1.084, 16.504], [0.736, 3.426, 20.148], [2.144, 4.504, 19.584], [2.45, 3.526, 14.807], [5.835, 2.453, 20.506], [3.47, 3.563, 18.945], [7.694, 4.747, 22.394], [7.712, 1.652, 14.06], [4.978, 5.311, 17.784], [2.926, 4.03, 21.343], [5.027, 7.295, 15.78], [9.691, 2.542, 17.611]]}, "structure_after_r2SCAN": {"cell_angstrom": [10.5, 10.5, 32.0], "elements": "Si O O Si O O Si O O O O O O O O O O O Si Si O Si O O O O Si Si O O Si O O Si Si O Si O Si Si O O O O Si Si O O O O O O O Si Si O O O Si Si Si O O Si O O O Si O O O Si O Hf Hf O Hf O O O Hf O O Hf O O O O O O Hf Hf Hf O O O O Hf O Hf Hf O O Hf Hf O O Hf O Hf Hf O Hf O Hf O Hf O O O O O Hf O O Hf O O O Hf O O O O O O O O O O O Hf O Hf O O Nb Tc O Tc O O O O O O O O O Nb O O O O O O Tc O Tc Tc O O O Tc O O O O", "tags": "1101100101110010011011110110010001000101000001111001001000110110100010101112221221122122211212112222111212211222211211112211221211212112212211121111111111111111111111111111111111", "positions_angstrom": [[2.838, 9.572, 11.117], [3.51, 6.83, 9.775], [6.627, 9.704, 5.522], [9.717, 1.639, 11.901], [4.302, 1.542, 15.352], [6.718, 4.893, 7.716], [4.509, 2.993, 8.429], [5.906, 2.872, 9.217], [7.6, 8.615, 7.814], [0.596, 1.724, 12.752], [5.097, 6.101, 11.622], [7.148, 9.692, 10.494], [5.556, 5.339, 5.379], [1.045, 4.351, 6.04], [3.989, 9.81, 9.994], [8.348, 3.036, 8.379], [1.243, 9.675, 5.653], [7.578, 6.067, 12.393], [0.809, 6.003, 11.248], [0.204, 8.68, 6.43], [3.361, 8.262, 11.922], [7.882, 9.859, 11.955], [3.766, 8.429, 18.376], [0.807, 7.012, 9.988], [4.457, 6.346, 7.498], [9.299, 0.097, 11.758], [3.618, 6.75, 11.38], [7.862, 9.688, 6.599], [9.864, 2.401, 6.342], [0.438, 4.569, 10.62], [4.021, 10.445, 8.539], [7.293, 3.114, 5.931], [2.915, 6.08, 5.406], [0.76, 3.121, 9.986], [3.371, 5.82, 8.561], [4.822, 3.277, 6.85], [7.117, 3.914, 8.96], [1.353, 9.453, 10.426], [1.555, 5.878, 6.295], [6.648, 6.04, 11.082], [3.652, 4.265, 8.979], [3.831, 10.454, 5.418], [1.917, 5.953, 7.876], [3.85, 1.557, 8.628], [6.113, 4.17, 6.377], [2.118, 1.802, 12.188], [6.9, 7.207, 9.98], [10.204, 6.557, 12.297], [8.42, 5.775, 17.256], [1.891, 1.73, 6.271], [5.171, 9.845, 7.557], [2.077, 2.495, 10.719], [8.015, 0.734, 7.088], [0.844, 2.901, 6.776], [8.783, 6.97, 12.946], [9.223, 9.119, 5.921], [2.683, 10.059, 7.703], [0.941, 3.118, 8.389], [0.326, 8.492, 9.591], [7.694, 8.52, 9.467], [2.395, 0.167, 6.216], [2.319, 5.897, 11.886], [8.277, 8.479, 12.689], [8.362, 2.306, 6.908], [2.798, 0.342, 12.111], [4.749, 7.971, 5.5], [0.517, 7.113, 6.038], [4.431, 6.442, 5.884], [9.247, 8.463, 9.939], [0.293, 8.938, 8.037], [10.01, 2.186, 10.408], [5.069, 9.499, 5.958], [6.694, 10.949, 22.352], [-0.473, 2.405, 22.047], [1.439, 7.86, 21.044], [2.894, 9.417, 24.858], [4.011, 7.669, 25.146], [5.376, 0.666, 26.619], [2.32, 6.838, 22.541], [2.892, 5.922, 24.858], [4.009, 0.668, 25.144], [3.952, 0.777, 22.943], [9.338, 0.725, 22.939], [6.675, 9.411, 26.247], [2.894, 2.42, 24.856], [4.476, 7.696, 23.072], [8.144, 5.915, 24.858], [5.42, 2.412, 24.66], [7.819, 0.662, 26.669], [2.783, 1.428, 20.348], [8.666, 5.942, 22.125], [1.426, 9.416, 26.251], [5.065, 5.87, 22.511], [2.57, 4.17, 26.67], [3.138, 9.047, 21.268], [9.609, 4.254, 22.939], [7.819, 4.16, 26.668], [4.008, 4.17, 25.144], [7.824, 7.664, 26.675], [6.671, 2.411, 26.245], [6.718, 1.245, 20.565], [2.001, 6.589, 19.537], [8.48, 5.836, 20.205], [1.423, 2.418, 26.246], [8.366, 1.24, 17.055], [0.127, 4.168, 26.62], [8.145, 9.411, 24.858], [3.284, 10.2, 19.639], [0.95, 4.588, 14.306], [9.263, 7.663, 25.15], [9.259, 4.163, 25.145], [0.174, 9.406, 24.667], [6.674, 5.912, 26.247], [4.766, 3.018, 17.463], [8.328, 9.468, 22.289], [2.575, 7.67, 26.677], [1.407, 5.121, 22.847], [8.977, 7.676, 23.069], [1.64, 2.477, 15.88], [1.358, 9.38, 19.388], [5.422, 9.41, 24.663], [5.382, 7.664, 26.62], [8.78, 4.137, 19.255], [9.538, 10.394, 17.848], [5.377, 4.166, 26.618], [1.423, 5.918, 26.25], [6.673, 8.408, 21.939], [0.17, 2.412, 24.662], [6.636, 1.198, 18.203], [3.321, 2.393, 21.97], [5.421, 5.913, 24.662], [6.38, 3.05, 14.084], [0.172, 5.912, 24.664], [3.829, 4.301, 23.002], [1.441, 2.88, 22.51], [2.569, 0.669, 26.669], [8.143, 2.411, 24.854], [0.093, 1.188, 20.434], [0.132, 7.663, 26.625], [0.128, 0.668, 26.62], [6.385, 5.808, 15.471], [5.025, 9.525, 22.316], [8.233, 2.68, 20.702], [9.259, 0.662, 25.145], [4.817, 5.71, 20.478], [6.693, 4.231, 18.872], [4.98, 4.327, 19.312], [7.748, 6.634, 15.979], [2.917, 2.758, 13.234], [3.682, 7.175, 17.185], [6.656, 0.972, 15.748], [7.22, 4.718, 10.332], [-0.404, 8.846, 21.129], [6.958, 0.246, 12.98], [8.89, 1.58, 15.035], [0.262, 6.118, 21.522], [0.085, 5.192, 18.405], [8.906, 6.751, 14.561], [5.166, 10.384, 20.35], [-0.394, 10.172, 19.654], [7.332, 8.172, 16.506], [4.036, 10.902, 17.711], [3.44, 4.516, 15.436], [8.2, 10.311, 20.32], [2.095, 6.832, 16.755], [8.493, 2.411, 12.613], [5.066, 1.468, 16.851], [0.083, 3.708, 20.265], [1.427, 4.856, 19.482], [2.22, 3.584, 14.757], [5.044, 2.86, 20.588], [2.575, 4.038, 18.524], [6.852, 5.244, 22.429], [7.408, 1.749, 14.05], [4.523, 5.762, 17.805], [2.362, 4.518, 21.037], [4.456, 7.723, 15.794], [8.931, 2.913, 17.645]]}, "run_times": ["melt and quench of 2 cells with the learned potential PET-MAD, 64 runs (178 atoms): 2,289 to 5,426 s each on 4 vCPUs (AMD EPYC, Intel Xeon).", "r²SCAN relaxation, 127 runs (178 atoms): 216 to 880 s each on 16 vCPUs (AMD EPYC, Intel Xeon).", "HSE06 single point, 4 runs (178 atoms): 954 to 1,669 s each on 16 vCPUs (AMD EPYC, Intel Xeon)."]}